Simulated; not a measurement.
{"formula": "Y2MgCu2", "space_group": "P4/mbm", "property": "Bader charges", "method": {"name": "r²SCAN, with Bader's analysis of the density", "program": "our DFT code", "known_error": "In our tests on over 100 crystals, our DFT code's and VASP's mean charges of an element differed by 0.01 e in the median, and by about 0.3 e at most, in perchlorates, where our DFT code's match a calculation with all the electrons."}, "notes": ["A Bader charge is not an oxidation state: in a salt it's usually smaller, and in an alloy it also counts how the atoms share the space.", "Our own script averages the atoms' charges, and gives any maximum of the density on a bond between two like atoms of a non-metal or metalloid to those atoms.", "Electrons between the atoms, as in an electride, count as an atom's unless the density has a maximum there."], "values": {"mean_charges_e": {"Y": 1.5, "Mg": 0.89, "Cu": -1.94}, "mean_basin_volumes_Å3": {"Y": 17.6, "Mg": 13.7, "Cu": 29.5}}, "structure": {"cell": {"a": 7.645, "c": 3.692}, "sites": [["Y", "4g", 0.1705, 0.6705, 0], ["Mg", "2b", 0, 0, 0.5], ["Cu", "4h", 0.3789, 0.8789, 0.5]], "relaxed_in": "r²SCAN", "starting_structure": "a measured one from the Crystallography Open Database"}, "ground_state": {"method": "r²SCAN", "program": "our DFT code", "energy_above_hull_meV_per_atom": 0, "magnetic_order": "none"}, "run_times": {"this_property": ["Our DFT code, r²SCAN single point with Bader charges (10 atoms, 400 k-points, spin-polarised): 21 s on 16 vCPUs (AMD EPYC)."]}}